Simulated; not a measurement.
{"formula": "ZnS", "space_group": "P3m1", "property": "electric field gradients and quadrupole couplings", "method": {"name": "r²SCAN", "program": "dft", "known_error": "In our tests on 74 crystals, 83 quadrupole couplings of various elements lay typically 10% from the measured ones, and within 25% four times in five, though small ones can be far off."}, "notes": ["The gradients are for atoms at rest. Vzz is the tensor's principal value of largest size. A coupling is the size of eQVzz/h, for the isotope's tabulated quadrupole moment Q (Stone, IAEA, INDC(NDS)-0833, 2021). A site's number counts its element's sites in the structure's order.", "The remaining notes are on the crystal's structure and ground state.", "The gap in r²SCAN is typically 20 to 30% too narrow, by our tests."], "structure": {"cell": {"a": 3.81, "c": 43.598}, "sites": [["Zn", "1a", 0, 0, 0], ["Zn", "1a", 0, 0, 0.143], ["Zn", "1a", 0, 0, 0.3572], ["Zn", "1a", 0, 0, 0.5714], ["Zn", "1a", 0, 0, 0.7143], ["Zn", "1b", "1/3", "2/3", 0.0715], ["Zn", "1b", "1/3", "2/3", 0.2857], ["Zn", "1b", "1/3", "2/3", 0.4287], ["Zn", "1b", "1/3", "2/3", 0.6428], ["Zn", "1b", "1/3", "2/3", 0.8572], ["Zn", "1c", "2/3", "1/3", 0.2143], ["Zn", "1c", "2/3", "1/3", 0.5], ["Zn", "1c", "2/3", "1/3", 0.7857], ["Zn", "1c", "2/3", "1/3", 0.9286], ["S", "1a", 0, 0, 0.0535], ["S", "1a", 0, 0, 0.1965], ["S", "1a", 0, 0, 0.4108], ["S", "1a", 0, 0, 0.6249], ["S", "1a", 0, 0, 0.7678], ["S", "1b", "1/3", "2/3", 0.1251], ["S", "1b", "1/3", "2/3", 0.3392], ["S", "1b", "1/3", "2/3", 0.4822], ["S", "1b", "1/3", "2/3", 0.6965], ["S", "1b", "1/3", "2/3", 0.9108], ["S", "1c", "2/3", "1/3", 0.2679], ["S", "1c", "2/3", "1/3", 0.5535], ["S", "1c", "2/3", "1/3", 0.8392], ["S", "1c", "2/3", "1/3", 0.9822]], "relaxed_in": "r²SCAN", "starting_structure": "a calculated one from the Materials Project"}, "values": {"sites": {"Zn1": {"Vzz_1e21_V_per_m2": 0.032, "asymmetry": 0.0, "Vzz_axis": "along c (towards a neighbouring S)", "isotope": "67Zn", "quadrupole_coupling_size_MHz": 0.096, "highest_NQR_line_MHz": 0.029}, "Zn2": {"Vzz_1e21_V_per_m2": 0.046, "asymmetry": 0.0, "Vzz_axis": "along c (towards a neighbouring S)", "isotope": "67Zn", "quadrupole_coupling_size_MHz": 0.135, "highest_NQR_line_MHz": 0.041}, "Zn3": {"Vzz_1e21_V_per_m2": -0.072, "asymmetry": 0.0, "Vzz_axis": "along c (towards a neighbouring S)", "isotope": "67Zn", "quadrupole_coupling_size_MHz": 0.214, "highest_NQR_line_MHz": 0.064}, "Zn4": {"Vzz_1e21_V_per_m2": 0.03, "asymmetry": 0.0, "Vzz_axis": "along c (towards a neighbouring S)", "isotope": "67Zn", "quadrupole_coupling_size_MHz": 0.089, "highest_NQR_line_MHz": 0.027}, "Zn5": {"Vzz_1e21_V_per_m2": 0.045, "asymmetry": 0.0, "Vzz_axis": "along c (towards a neighbouring S)", "isotope": "67Zn", "quadrupole_coupling_size_MHz": 0.134, "highest_NQR_line_MHz": 0.04}, "Zn6": {"Vzz_1e21_V_per_m2": -0.072, "asymmetry": 0.0, "Vzz_axis": "along c (towards a neighbouring S)", "isotope": "67Zn", "quadrupole_coupling_size_MHz": 0.212, "highest_NQR_line_MHz": 0.064}, "Zn7": {"Vzz_1e21_V_per_m2": 0.031, "asymmetry": 0.0, "Vzz_axis": "along c (towards a neighbouring S)", "isotope": "67Zn", "quadrupole_coupling_size_MHz": 0.093, "highest_NQR_line_MHz": 0.028}, "Zn8": {"Vzz_1e21_V_per_m2": 0.043, "asymmetry": 0.0, "Vzz_axis": "along c (towards a neighbouring S)", "isotope": "67Zn", "quadrupole_coupling_size_MHz": 0.128, "highest_NQR_line_MHz": 0.038}, "Zn9": {"Vzz_1e21_V_per_m2": -0.072, "asymmetry": 0.0, "Vzz_axis": "along c (towards a neighbouring S)", "isotope": "67Zn", "quadrupole_coupling_size_MHz": 0.213, "highest_NQR_line_MHz": 0.064}, "Zn10": {"Vzz_1e21_V_per_m2": -0.072, "asymmetry": 0.0, "Vzz_axis": "along c (towards a neighbouring S)", "isotope": "67Zn", "quadrupole_coupling_size_MHz": 0.211, "highest_NQR_line_MHz": 0.063}, "Zn11": {"Vzz_1e21_V_per_m2": 0.016, "asymmetry": 0.0, "Vzz_axis": "along c (towards a neighbouring S)", "isotope": "67Zn", "quadrupole_coupling_size_MHz": 0.046, "highest_NQR_line_MHz": 0.014}, "Zn12": {"Vzz_1e21_V_per_m2": 0.013, "asymmetry": 0.0, "Vzz_axis": "along c (towards a neighbouring S)", "isotope": "67Zn", "quadrupole_coupling_size_MHz": 0.039, "highest_NQR_line_MHz": 0.012}, "Zn13": {"Vzz_1e21_V_per_m2": 0.033, "asymmetry": 0.0, "Vzz_axis": "along c (towards a neighbouring S)", "isotope": "67Zn", "quadrupole_coupling_size_MHz": 0.098, "highest_NQR_line_MHz": 0.029}, "Zn14": {"Vzz_1e21_V_per_m2": 0.045, "asymmetry": 0.0, "Vzz_axis": "along c (towards a neighbouring S)", "isotope": "67Zn", "quadrupole_coupling_size_MHz": 0.133, "highest_NQR_line_MHz": 0.04}, "S1": {"Vzz_1e21_V_per_m2": 0.083, "asymmetry": 0.0, "isotope": "33S", "quadrupole_coupling_size_MHz": 0.139, "highest_NQR_line_MHz": 0.069}, "S2": {"Vzz_1e21_V_per_m2": 0.017, "asymmetry": 0.0, "isotope": "33S", "quadrupole_coupling_size_MHz": 0.028, "highest_NQR_line_MHz": 0.014}, "S3": {"Vzz_1e21_V_per_m2": 0.2, "asymmetry": 0.0, "isotope": "33S", "quadrupole_coupling_size_MHz": 0.341, "highest_NQR_line_MHz": 0.17}, "S4": {"Vzz_1e21_V_per_m2": 0.077, "asymmetry": 0.0, "isotope": "33S", "quadrupole_coupling_size_MHz": 0.13, "highest_NQR_line_MHz": 0.065}, "S5": {"Vzz_1e21_V_per_m2": 0.016, "asymmetry": 0.0, "isotope": "33S", "quadrupole_coupling_size_MHz": 0.027, "highest_NQR_line_MHz": 0.014}, "S6": {"Vzz_1e21_V_per_m2": 0.2, "asymmetry": 0.0, "isotope": "33S", "quadrupole_coupling_size_MHz": 0.342, "highest_NQR_line_MHz": 0.171}, "S7": {"Vzz_1e21_V_per_m2": 0.082, "asymmetry": 0.0, "isotope": "33S", "quadrupole_coupling_size_MHz": 0.138, "highest_NQR_line_MHz": 0.069}, "S8": {"Vzz_1e21_V_per_m2": 0.014, "asymmetry": 0.0, "isotope": "33S", "quadrupole_coupling_size_MHz": 0.023, "highest_NQR_line_MHz": 0.012}, "S9": {"Vzz_1e21_V_per_m2": 0.2, "asymmetry": 0.0, "isotope": "33S", "quadrupole_coupling_size_MHz": 0.338, "highest_NQR_line_MHz": 0.169}, "S10": {"Vzz_1e21_V_per_m2": 0.2, "asymmetry": 0.0, "isotope": "33S", "quadrupole_coupling_size_MHz": 0.342, "highest_NQR_line_MHz": 0.171}, "S11": {"Vzz_1e21_V_per_m2": 0.009, "asymmetry": 0.0, "isotope": "33S", "quadrupole_coupling_size_MHz": 0.015, "highest_NQR_line_MHz": 0.008}, "S12": {"Vzz_1e21_V_per_m2": 0.0}, "S13": {"Vzz_1e21_V_per_m2": 0.082, "asymmetry": 0.0, "isotope": "33S", "quadrupole_coupling_size_MHz": 0.138, "highest_NQR_line_MHz": 0.069}, "S14": {"Vzz_1e21_V_per_m2": 0.017, "asymmetry": 0.0, "isotope": "33S", "quadrupole_coupling_size_MHz": 0.029, "highest_NQR_line_MHz": 0.015}}}, "ground_state": {"method": "r²SCAN", "program": "dft", "energy_above_hull_meV_per_atom": 0, "magnetic_order": "none"}, "notes_on_the_results": {"notes": ["At S12, Vzz is under 0.005 in size, and is counted as zero."]}, "run_times": {"this_property": ["r²SCAN single point with electric field gradients (28 atoms, 100 k-points): 17 s on 16 vCPUs (AMD EPYC)."]}}